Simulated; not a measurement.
{"formula": "K3NpMo2O10", "space_group": "P-1", "property": "band gap", "method": {"name": "HSE06, without phonons or spin–orbit coupling", "program": "dft", "known_error": "We have no test on such magnets, and in our tests on four magnetic dioxides of actinides HSE06 missed the measured gap by 0.3 eV on average."}, "notes": ["Spin–orbit coupling, which is left out, splits a partly filled f shell, and may change this gap markedly.", "Coordinates of k are in the reciprocal axes of the conventional cell.", "The remaining notes are on the crystal's structure and ground state.", "A partly filled 5f shell has several states in r²SCAN, and a calculation can end in one that is up to 0.1 eV per atom above the lowest, with another gap and another ranking of the magnetic orders.", "The ground state's moments on neptunium are the spins alone, without the orbital moments that spin–orbit coupling brings. The real moments on neptunium, and their order, may be quite different, or they may vanish.", "r²SCAN puts the filled 5f levels of neptunium too high and the empty ones too low, so the real gap may be much wider than r²SCAN's, as it was by 1.5 to 2 eV in our tests of three dioxides.", "r²SCAN can choose the wrong magnetic order, or give one to a crystal that really has none."], "caution": "The crystal's structure or ground state is in some doubt; see the notes after the results.", "values": {"band_gap_eV": 3.96, "gap_type": "direct", "valence_top_at": "Γ", "conduction_bottom_at": "Γ", "least_direct_gap_eV": 3.96, "band_gap_with_spin_orbit_eV": null}, "structure": {"cell": {"a": 7.391, "b": 7.904, "c": 10.303, "alpha": 91.33, "beta": 94.51, "gamma": 109.41}, "sites": [["K", "2i", 0.212, 0.3409, 0.2311], ["K", "2i", 0.268, 0.6218, 0.5954], ["K", "2i", 0.2809, 0.1178, 0.9299], ["Np", "2i", 0.1421, 0.797, 0.2614], ["Mo", "2i", 0.2505, 0.6108, 0.938], ["Mo", "2i", 0.3025, 0.1284, 0.5738], ["O", "2i", 0.0863, 0.383, 0.923], ["O", "2i", 0.0983, 0.5864, 0.3465], ["O", "2i", 0.1725, 0.1927, 0.6936], ["O", "2i", 0.1651, 0.7572, 0.846], ["O", "2i", 0.167, 0.9219, 0.4888], ["O", "2i", 0.1728, 1.0008, 0.171], ["O", "2i", 0.3187, 0.6933, 0.1041], ["O", "2i", 0.3664, 0.2993, 0.4643], ["O", "2i", 0.4615, 0.6143, 0.8717], ["O", "2i", 0.4855, 0.8951, 0.3479]], "relaxed_in": "r²SCAN", "starting_structure": "a calculated one from the Materials Project"}, "ground_state": {"method": "r²SCAN", "program": "dft", "energy_above_hull_meV_per_atom": 0, "band_gap_eV": 1.92, "band_gap_with_spin_orbit_eV": 1.74, "magnetic_order": "antiferromagnetic", "kind_of_order_is_decided_in_this_method": false}, "notes_on_the_results": {"notes": ["The valence bands are as high at the zone-boundary point k = (0, 0.5, 0), to within 0.01 eV.", "HSE06 with spin–orbit coupling isn't set up here for magnets. The change that the coupling makes in r²SCAN would leave a gap of 3.78 eV, but what it does to this partly filled shell there needn't hold in HSE06.", "The remaining notes are on the crystal's structure and ground state.", "The magnetic order is undecided, since the lowest states are too close to rank with confidence."]}, "run_times": {"this_property": ["HSE06 single point with band energies, 2 runs (32 atoms, 18 k-points, bands at 5 k-points, spin-polarised): 15 to 45 min each on 32 vCPUs.", "PBEsol+U single point, 2 runs (32 atoms, 6 k-points, spin-polarised): 1.9 to 2.5 min each on 4 vCPUs (Intel Xeon).", "PBEsol+U single point (32 atoms, 6 k-points, spin-polarised): 67 s on 16 vCPUs (Intel Xeon).", "PBEsol+U search for the lowest filling of the orbitals (32 atoms, 6 k-points, spin-polarised, light settings): 11 min on 4 vCPUs (Intel Xeon).", "Together these used 33 vCPU-hours."]}}